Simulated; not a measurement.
{"formula": "Fe2NiRh5", "space_group": "I4/mmm", "property": "magnetic moments under pressure", "method": {"name": "r²SCAN, from cells of slightly less and more volume with the shape and atoms relaxed, at 0 K", "program": "dft", "known_error": "In our tests of r²SCAN on three strongly magnetic metals, the net moment's fall with pressure was within 12% of the measured one in two of them, but three times too small in YFe₂, and in 29 crystals whose d ln m/d ln V was 1 or more, another meta-GGA found no magnetic order in half, and typically differed by a factor of two in the rest."}, "notes": ["The remaining notes are on the crystal's structure and ground state.", "r²SCAN puts the magnetic metals Cr, Fe and Co too low in energy beside many of their compounds, so one that has been made can seem unstable, most of all where that element is among its competing phases.", "r²SCAN can give a metal moments that are too large, or that the real one lacks, and can choose the wrong order."], "structure": {"cell": {"a": 5.332, "c": 7.418}, "sites": [["Fe", "4c", 0, 0.5, 0], ["Ni", "2a", 0, 0, 0], ["Rh", "2b", 0, 0, 0.5], ["Rh", "8f", 0.25, 0.25, 0.25]], "relaxed_in": "r²SCAN", "starting_structure": "a calculated one from the Alexandria database"}, "values": {"log_moment_slope_with_log_volume": 1.52, "hydrostatic_bulk_modulus_GPa": 224}, "ground_state": {"method": "r²SCAN", "program": "dft", "energy_above_hull_meV_per_atom": 42, "magnetic_order": "ferromagnetic"}, "notes_on_the_results": {"notes": ["With 2% less and more volume (steps of 0.02 in ln V), and the shape and atoms relaxed, in the same magnetic order, the pressure changes by +4.68 and −4.29 GPa, which is a bulk modulus of 224 GPa. Each 1% of volume changes a by 0.31% and c by 0.38%.", "The integral of the spin density's size, which is 1.34 μB per atom, changes by −3.34% when squeezed and by +2.73% when stretched, so d ln m/d ln V is 1.52. The net moment changes by −0.326 and +0.263 μB per formula unit."]}, "run_times": {"this_property": ["r²SCAN relaxation in a fixed cell, 7 runs (8 atoms, 10×10×10 k-mesh, spin-polarised, 1 step): 9 to 32 s each on 16 vCPUs, summing to 2.1 min."]}}